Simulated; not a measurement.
{"formula": "LaPd2SiP", "space_group": "I4mm", "property": "relaxed structure and formation energy", "method": {"name": "r²SCAN", "program": "dft", "known_error": "On compounds other than oxides and halides in our tests, it missed measured formation enthalpies by 0.06 eV per atom and volumes by 1.6% on average. Its competing phases and elements may have used any of our builds. Put on one zero, their energies agreed within 0.13 meV per atom in nine of ten, but about one magnetic run in fifty ended in another state."}, "notes": ["A learned potential took the relaxation's first steps, and DFT finished it. No distortion of lower symmetry was looked for, except any that an order of spins or orbitals brings, so the crystal may be unstable against one.", "The hull is built from a list of measured and predicted phases of these elements, in the same method. Most of those were relaxed by a learned potential and then loosely by DFT, which in a few left the potential's cell as it was.", "In our tests the cohesive energies of 22 transition metals missed by 0.4 eV per atom on average, and a compound carries its elements' errors in proportion.", "The states at the Fermi level are averaged over about 0.1 eV.", "Our list of phases has no other structure of this formula, so none was compared."], "values": {"formation_energy_eV_per_atom": -1.064, "energy_above_hull_meV_per_atom": 75, "cohesive_energy_eV_per_atom": 5.1, "band_gap_eV": 0.0, "states_at_fermi_level_per_eV_per_atom": 0.38, "unenhanced_sommerfeld_coefficient_mJ_per_K2_per_mol_of_atoms": 0.89, "density_g_per_cm3": 7.61, "volume_Å3_per_atom": 17.94, "magnetic_order": "none", "dimensions_of_bonding": 3, "is_polar": true, "nearest_neighbours_Å": {"Si–P": 2.31, "Pd–Si": 2.46, "La–P": 3.17}, "neighbours": {"La": "4 P at 3.17 Å, 4 Si at 3.24 Å and 8 Pd at 3.28 Å [1 more P at 3.96 Å]", "Pd": "2 Si at 2.46 Å, 2 P at 2.56 Å, 4 Pd at 2.99 Å and 4 La at 3.28 Å", "Si": "1 P at 2.31 Å, 4 Pd at 2.46 Å and 4 La at 3.24 Å", "P": "1 Si at 2.31 Å, 4 Pd at 2.56 Å and 4 La at 3.17 Å"}, "lowest_mixture_of_other_formulas": [{"formula": "Pd2Si", "space_group": "P-62m", "share_of_atoms": 0.6, "formation_energy_eV_per_atom": -0.683, "structure_is_from": "the Materials Project"}, {"formula": "LaP", "space_group": "Fm-3m", "share_of_atoms": 0.4, "formation_energy_eV_per_atom": -1.823, "structure_is_from": "the Materials Project"}], "energy_above_that_mixture_meV_per_atom": 75}, "structure": {"cell": {"a": 4.227, "c": 10.041}, "sites": [["La", "2a", 0, 0, 0], ["Pd", "4b", 0, 0.5, 0.2502], ["Si", "2a", 0, 0, 0.3755], ["P", "2a", 0, 0, 0.606]], "relaxed_in": "r²SCAN", "before_relaxation": {"source": "a calculated one from the Open Quantum Materials Database", "space_group": "I4mm", "cell": {"a": 4.241, "c": 10.04}, "sites": [["La", "2a", 0, 0, 0], ["Pd", "4b", 0, 0.5, 0.2495], ["Si", "2a", 0, 0, 0.3767], ["P", "2a", 0, 0, 0.6073]]}}, "notes_on_the_results": {"notes": ["Through its 4 P, La shares edges with 4 La, and corners with 4 La (La–P–La 141°). That count leaves out Pd and Si.", "The formation energy is relative to double hcp La, fcc Pd (ferromagnetic in r²SCAN, unlike the real metal; the moments lower that metal by about 10 meV per Pd atom), diamond Si and black P (measured enthalpies usually start from red P or else from white P, which lies higher).", "No lower state came from starting with parallel spins."]}, "run_times": {"relaxation_and_ground_state": ["The learned potential PET-MAD, first guess at the structure, which DFT may not use (5 atoms): 10 s on 4 vCPUs (Intel Xeon).", "r²SCAN single point, 5 runs (5 atoms): from 8 s (400 k-points, light settings) to 14 s (972 k-points) on 4 vCPUs (AMD EPYC), summing to 52 s.", "r²SCAN relaxation (5 atoms, 512 k-points, 6 steps): 20 s on 4 vCPUs (AMD EPYC).", "r²SCAN single point with band energies (5 atoms, 512 k-points, bands at 210 k-points): 19 s on 4 vCPUs (AMD EPYC).", "Together these used 6.7 vCPU-minutes."]}}